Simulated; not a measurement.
{"material": "Ni(111) on TiSi₂(111) (C54 structure)", "family": "metal films on ceramics with which they would react", "design": {"metal": "Ni(111)", "substrate": "TiSi2(111)"}, "interface": "Ni(111) on TiSi₂(111) (C54 structure)", "metal_structure": "fcc", "model": "A clean film on a clean face, at 0 K. It is strained to a common cell with at least six of its atoms to a layer, and never to a smaller one or a multiple of that, even where the two lattices match, so it usually meets the face at many different sites. The work of adhesion is the work to part them, or twice the metal's surface energy if that is less. The contact angle follows from it by the Young–Dupré equation.", "method": "r²SCAN+rVV10 with PAW at 450 eV, in the DFT code. The learned potential PET-MAD searched for the face's reconstruction and the film's placing, and DFT relaxed the lowest that it found, with the ceramic's lower half held and the film's outer layers rigid. There is no dipole correction. Each material's crystal and surface energy, and an insulator's band edges, were calculated once beforehand, and aren't among this design's timed runs.", "check_against_measurements": {"summary": "This method failed its check. On 45 pairs that would react, changes in the work of adhesion were 1.3 J/m² from those of liquid drops, mostly read at second hand, where 0.45 was allowed and predicting none gives 0.94. Under half of the large changes had the right sign. The drops' works were divided by 0.78, for temperature. A real drop lies on the products of its reaction, while this film lies on the unreacted crystal. The angle was not scored, and the height and any barrier are unchecked.", "properties": {}}, "known_limit": "The work to part is the strained film's, while the metal's surface energy is the unstrained one. The contact angle, the cap on the work of adhesion and any interface energy therefore mix the two, and may be biased where the strain changes the film's area by over 5%, as it does in this cell. The size of that bias wasn't calculated.", "warnings": ["The pair was screened for reactions by a potential with no spin, which can miss this metal's."], "caution": "Some of these results are doubtful; see the notes after them.", "work_of_adhesion_J_per_m2": 3.59, "work_to_part_J_per_m2": 3.59, "work_to_part_before_sides_relax_J_per_m2": 4.18, "work_to_part_by_PET_MAD_J_per_m2": 3.69, "given_back_as_sides_relax_J_per_m2": {"film": 0.39, "ceramic": 0.2}, "contact_angle_degrees": 63, "metal_surface_energy_J_per_m2": 2.47, "ceramic_surface_energy_mean_of_both_faces_J_per_m2": 1.87, "first_layer_above_highest_ceramic_atom_angstrom": 1.49, "first_layer_to_nearest_ceramic_atom": {"Ni–Si": {"least_angstrom": 2.11, "mean_angstrom": 2.27, "film_atoms": 14, "film_atoms_near_the_least": 14, "near_means_within_angstrom": 0.35}, "Ni–Ti": {"least_angstrom": 2.5, "mean_angstrom": 2.99, "film_atoms": 14, "film_atoms_near_the_least": 5, "near_means_within_angstrom": 0.35}}, "in_the_top_angstrom_of_a_cell_of_the_bare_face": "2 Si and 1 Ti", "area_angstrom2": 67.4, "film_principal_strains": [-0.0314, -0.0451], "angle_as_laid_between_film_shortest_in_plane_bond_and_face_shortest_repeat_degrees": 0.0, "k_mesh": [5, 2, 1], "crystals": ["TiSi₂ is indexed in Fddd, with a = 4.771 Å, b = 8.210 Å, c = 8.514 Å, as DFT relaxed it. It started from the Crystallography Open Database's entry 1532210, which PET-MAD relaxed first."], "structure_relaxed_by_PET_MAD": {"cell_angstrom": [[4.748, 0.0, 0.0], [-1.152, 14.191, 0.0], [0.0, 0.0, 28.898]], "elements": ["Si", "Si", "Si", "Si", "Si", "Si", "Ti", "Ti", "Ti", "Ti", "Ti", "Ti", "Si", "Si", "Si", "Si", "Si", "Si", "Si", "Si", "Si", "Si", "Si", "Si", "Ti", "Ti", "Ti", "Ti", "Ti", "Ti", "Si", "Si", "Si", "Si", "Si", "Si", "Si", "Si", "Si", "Si", "Si", "Si", "Ti", "Ti", "Ti", "Ti", "Ti", "Ti", "Si", "Si", "Si", "Si", "Si", "Si", "Ni", "Ni", "Ni", "Ni", "Ni", "Ni", "Ni", "Ni", "Ni", "Ni", "Ni", "Ni", "Ni", "Ni", "Ni", "Ni", "Ni", "Ni", "Ni", "Ni", "Ni", "Ni", "Ni", "Ni", "Ni", "Ni", "Ni", "Ni", "Ni", "Ni", "Ni", "Ni", "Ni", "Ni", "Ni", "Ni", "Ni", "Ni", "Ni", "Ni", "Ni", "Ni", "Ni", "Ni", "Ni", "Ni", "Ni", "Ni", "Ni", "Ni", "Ni", "Ni", "Ni", "Ni", "Ni", "Ni"], "positions_angstrom": [[1.076, 2.64, 5.5], [2.275, 7.37, 5.5], [3.473, 12.101, 5.5], [2.355, 0.714, 6.138], [3.554, 5.444, 6.138], [0.004, 10.174, 6.138], [3.512, 2.984, 6.47], [-0.037, 7.714, 6.47], [1.161, 12.444, 6.47], [4.685, 0.208, 7.251], [1.135, 4.938, 7.251], [2.334, 9.668, 7.251], [1.142, 2.415, 7.841], [2.341, 7.145, 7.841], [3.539, 11.876, 7.841], [3.533, 4.353, 8.609], [-0.017, 9.083, 8.609], [1.182, 13.813, 8.609], [3.456, 1.83, 8.888], [-0.093, 6.56, 8.888], [1.105, 11.29, 8.888], [1.099, 3.791, 9.843], [2.298, 8.522, 9.843], [3.496, 13.252, 9.843], [1.129, 1.25, 10.164], [2.328, 5.981, 10.164], [3.526, 10.711, 10.164], [3.477, 3.168, 11.082], [-0.051, 7.905, 11.082], [1.142, 12.633, 11.076], [3.526, 0.632, 11.411], [-0.008, 5.36, 11.386], [1.194, 10.081, 11.384], [1.12, 2.581, 12.333], [2.366, 7.312, 12.393], [3.563, 12.038, 12.352], [1.072, 0.074, 12.627], [2.248, 4.805, 12.63], [3.493, 9.533, 12.649], [3.352, 2.005, 13.449], [-0.083, 6.771, 13.372], [1.107, 11.462, 13.343], [-0.101, 4.217, 13.846], [1.194, 8.951, 14.041], [2.356, 13.639, 13.964], [0.881, 1.459, 14.755], [2.436, 6.064, 14.864], [3.567, 10.93, 14.769], [2.297, 3.517, 15.175], [3.542, 8.462, 15.292], [-0.078, 13.204, 15.297], [3.23, 1.19, 15.764], [0.112, 6.363, 15.64], [1.245, 11.164, 15.62], [0.253, 4.04, 16.266], [2.591, 4.031, 17.303], [1.343, 5.932, 17.411], [0.148, 7.994, 17.216], [3.707, 5.943, 17.425], [2.489, 7.94, 17.216], [1.343, 9.96, 17.416], [0.077, 12.037, 17.279], [3.694, 9.977, 17.158], [2.52, 12.067, 17.21], [1.268, 14.045, 17.273], [1.514, 2.03, 17.2], [3.654, 14.2, 17.087], [3.968, 2.232, 17.449], [0.242, 2.598, 19.434], [2.579, 2.599, 19.365], [1.383, 4.604, 19.361], [0.178, 6.643, 19.388], [3.783, 4.59, 19.357], [2.556, 6.644, 19.393], [1.363, 8.651, 19.374], [0.167, 10.7, 19.359], [3.733, 8.669, 19.302], [2.566, 10.707, 19.335], [1.365, 12.723, 19.335], [0.187, 14.762, 19.287], [3.731, 12.751, 19.309], [2.568, 14.762, 19.301], [0.176, 1.225, 21.397], [2.55, 1.225, 21.397], [1.368, 3.252, 21.397], [0.186, 5.279, 21.397], [3.742, 3.252, 21.397], [2.56, 5.279, 21.397], [1.378, 7.307, 21.397], [0.196, 9.334, 21.397], [3.751, 7.307, 21.397], [2.569, 9.334, 21.397], [1.387, 11.361, 21.397], [0.205, 13.388, 21.397], [3.761, 11.361, 21.397], [2.579, 13.388, 21.397], [0.182, 3.928, 23.398], [2.556, 3.928, 23.398], [1.374, 5.955, 23.398], [0.192, 7.982, 23.398], [3.748, 5.955, 23.398], [2.566, 7.982, 23.398], [1.384, 10.01, 23.398], [0.202, 12.037, 23.398], [3.758, 10.01, 23.398], [2.576, 12.037, 23.398], [1.394, 14.064, 23.398], [1.364, 1.901, 23.398], [3.768, 14.064, 23.398], [3.738, 1.901, 23.398]]}, "structure_relaxed_by_DFT": {"cell_angstrom": [[4.748, 0.0, 0.0], [-1.152, 14.191, 0.0], [0.0, 0.0, 28.898]], "elements": ["Si", "Si", "Si", "Si", "Si", "Si", "Ti", "Ti", "Ti", "Ti", "Ti", "Ti", "Si", "Si", "Si", "Si", "Si", "Si", "Si", "Si", "Si", "Si", "Si", "Si", "Ti", "Ti", "Ti", "Ti", "Ti", "Ti", "Si", "Si", "Si", "Si", "Si", "Si", "Si", "Si", "Si", "Si", "Si", "Si", "Ti", "Ti", "Ti", "Ti", "Ti", "Ti", "Si", "Si", "Si", "Si", "Si", "Si", "Ni", "Ni", "Ni", "Ni", "Ni", "Ni", "Ni", "Ni", "Ni", "Ni", "Ni", "Ni", "Ni", "Ni", "Ni", "Ni", "Ni", "Ni", "Ni", "Ni", "Ni", "Ni", "Ni", "Ni", "Ni", "Ni", "Ni", "Ni", "Ni", "Ni", "Ni", "Ni", "Ni", "Ni", "Ni", "Ni", "Ni", "Ni", "Ni", "Ni", "Ni", "Ni", "Ni", "Ni", "Ni", "Ni", "Ni", "Ni", "Ni", "Ni", "Ni", "Ni", "Ni", "Ni", "Ni", "Ni"], "positions_angstrom": [[1.076, 2.64, 5.5], [2.275, 7.37, 5.5], [3.473, 12.101, 5.5], [2.355, 0.714, 6.138], [3.554, 5.444, 6.138], [0.004, 10.174, 6.138], [3.512, 2.984, 6.47], [-0.037, 7.714, 6.47], [1.161, 12.444, 6.47], [4.685, 0.208, 7.251], [1.135, 4.938, 7.251], [2.334, 9.668, 7.251], [1.142, 2.415, 7.841], [2.341, 7.145, 7.841], [3.539, 11.876, 7.841], [3.533, 4.353, 8.609], [-0.017, 9.083, 8.609], [1.182, 13.813, 8.609], [3.456, 1.83, 8.888], [-0.093, 6.56, 8.888], [1.105, 11.29, 8.888], [1.099, 3.791, 9.843], [2.298, 8.522, 9.843], [3.496, 13.252, 9.843], [1.129, 1.25, 10.164], [2.328, 5.981, 10.164], [3.526, 10.711, 10.164], [3.46, 3.17, 11.076], [-0.069, 7.902, 11.07], [1.126, 12.634, 11.068], [3.513, 0.638, 11.418], [-0.027, 5.356, 11.389], [1.183, 10.079, 11.385], [1.104, 2.589, 12.329], [2.344, 7.322, 12.372], [3.542, 12.046, 12.336], [1.057, 0.078, 12.636], [2.25, 4.814, 12.634], [3.488, 9.527, 12.653], [3.376, 2.01, 13.463], [-0.101, 6.759, 13.37], [1.095, 11.444, 13.34], [-0.094, 4.212, 13.88], [1.167, 8.939, 14.039], [2.318, 13.62, 13.941], [0.909, 1.448, 14.79], [2.415, 6.07, 14.869], [3.558, 10.914, 14.787], [2.29, 3.53, 15.164], [3.528, 8.454, 15.282], [-0.11, 13.192, 15.258], [3.252, 1.184, 15.736], [0.098, 6.372, 15.622], [1.25, 11.193, 15.605], [0.227, 4.056, 16.354], [2.59, 4.034, 17.31], [1.35, 5.959, 17.407], [0.159, 8.008, 17.204], [3.712, 5.964, 17.43], [2.506, 7.962, 17.258], [1.355, 9.987, 17.411], [0.107, 12.065, 17.293], [3.714, 9.989, 17.172], [2.546, 12.077, 17.214], [1.297, 14.08, 17.293], [1.49, 2.032, 17.209], [3.678, 14.195, 17.087], [3.928, 2.188, 17.467], [0.242, 2.597, 19.44], [2.582, 2.6, 19.391], [1.38, 4.604, 19.359], [0.186, 6.644, 19.403], [3.778, 4.594, 19.364], [2.556, 6.641, 19.41], [1.371, 8.659, 19.382], [0.181, 10.695, 19.375], [3.745, 8.662, 19.323], [2.574, 10.705, 19.348], [1.376, 12.727, 19.349], [0.194, 14.763, 19.304], [3.742, 12.746, 19.328], [2.573, 14.758, 19.328], [0.175, 1.226, 21.412], [2.549, 1.226, 21.412], [1.367, 3.254, 21.412], [0.185, 5.281, 21.412], [3.741, 3.254, 21.412], [2.559, 5.281, 21.412], [1.377, 7.308, 21.412], [0.195, 9.335, 21.412], [3.751, 7.308, 21.412], [2.569, 9.335, 21.412], [1.387, 11.363, 21.412], [0.205, 13.39, 21.412], [3.76, 11.363, 21.412], [2.579, 13.39, 21.412], [0.182, 3.929, 23.414], [2.556, 3.929, 23.414], [1.374, 5.957, 23.414], [0.192, 7.984, 23.414], [3.747, 5.957, 23.414], [2.565, 7.984, 23.414], [1.383, 10.011, 23.414], [0.201, 12.038, 23.414], [3.757, 10.011, 23.414], [2.575, 12.038, 23.414], [1.393, 14.066, 23.414], [1.364, 1.902, 23.414], [3.767, 14.066, 23.414], [3.738, 1.902, 23.414]]}, "notes_on_the_results": {"warnings": ["The first layer has been pulled out of shape. For 1 of its 14 Ni, the nearest atom of the film's other layers is 3.26 Å away, against 2.41 Å as it was laid. Parting the film just behind that layer wasn't calculated.", "By PET-MAD's energies of known phases, these two would react, by 0.50 eV an atom. This is their contact before any new phase has grown."]}, "run_times": ["search of a film's placings with PET-MAD (110 atoms): 81 s on 16 vCPUs (AMD EPYC).", "r²SCAN+rVV10 relaxation of a slab (110 atoms): 255 s on 60 vCPUs (Intel Xeon).", "r²SCAN+rVV10 relaxation of a slab, 4 runs (54 to 56 atoms): 73 to 3,077 s each on 16 vCPUs (Intel Xeon)."]}